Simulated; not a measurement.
{"step": "CH3I* → CH3* + I*", "face": "Cu(111)", "about": "Part of a network of reactions for the thermal atomic layer deposition of Cu on itself. The slab was cut from the crystal at rev-vdW-DF2's lattice (a = 3.608 Å), and is 6.2 Å thick, with its lowest 50% of atoms held. In rev-vdW-DF2's tests of this slab with Cl, CO and an adatom, a finer k-mesh than the energies' moved an energy of adsorption by up to 0.02 eV (1.4%), a wider cell (where the site was the same) by 0.03 eV (2.2%), and more held layers by 0.04 eV (3.0%), where the percentages are of those energies' mean size.", "method": "Plane-wave PAW DFT in our DFT code. rev-vdW-DF2 made the structures and vibrations, from starts that learned potentials proposed, and r²SCAN+rVV10, optB88-vdW and RPBE are single points on those structures. optB88-vdW is close kin to rev-vdW-DF2, so their agreement shows little, and RPBE has no dispersion, so it binds large fragments too weakly. A star marks what is adsorbed. Each fragment is alone in its cell on a clean face, where a film that grows is crowded and rough. Energies are electronic, with no zero-point energy unless they say so. The slab is Cu64, with its lowest 32 atoms held, in a cell of 0.90 nm² by 22.5 Å, with a dipole correction. Its k-mesh is 2×2 shifted for structures and 4×4 shifted for energies, which are extrapolated from a Gaussian smearing of 0.2 eV. Each energy had a search for lower electronic states. rev-vdW-DF2's also tested for a magnet, and the other methods have spin only where it found one. Wavenumbers are with the slab held still, so by the reduced mass the stretch of a bond to one of its atoms is too low, by up to about half where that atom is much the lighter. Reactants and products are each at their lowest found, and apart, from runs that aren't among those timed here. Free molecules and solids were relaxed in rev-vdW-DF2 too, in cells and meshes of their own, and each method has one cutoff for them and the slab. Atoms count as bonded within 1.22 times the sum of their covalent radii plus 0.1 Å, and hollows of different stacking aren't told apart.", "search": "The learned potential PET-MAD began 18 scans and 40 guesses with the bonds half made, and refined the lowest, which it also tried at 24 other places. Another learned potential climbed from 32 copies of the lowest tops. DFT tried 2 of the lowest paths, and a lower one may exist. Moves between sites and conformers are taken to be faster than the step. One calculator jumped between all these structures, which is the likely cause of any warning on its trajectory's energy.", "known_errors": ["Against 15 barriers of small molecules on Ru, Rh, Ir and NiAl, derived from measurements (three are those of functionals that match molecular beams, one of them RPBE), the mean absolute error was 0.41 eV (46% of the mean size) in rev-vdW-DF2, 0.50 (55%) in r²SCAN+rVV10, 0.35 (39%) in optB88-vdW and 0.16 (18%) in RPBE. On average rev-vdW-DF2 put the 7 from the gas 0.56 eV (77%) too low, the 5 splittings on the surface 0.29 eV (31%) too low and the 3 recombinations 0.28 eV (22%) too high. In rev-vdW-DF2, 29 differences between them of over 0.2 eV (0.87 on average) were 58% off, and 86% had the right sign. So rev-vdW-DF2 missed our pass mark (0.2 eV and 25%, with differences under 50% off and 85% right in sign). RPBE met it. Trends between faces are barely tested. No measured case had a halogen, a precursor or a large ligand, or was on Mo or a silicide.", "A random 162 steps were searched again on PET-MAD alone, about three times as hard and from another seed. In rev-vdW-DF2 its top was over 0.1 eV lower (about 14% of a typical barrier) in 24, and that much higher in 11. Only 10 of the lower ones were converged saddles that lead to the products, and those were at most 0.5 eV lower.", "As a test of the program alone, VASP made r²SCAN+rVV10 single points on the same structures for 1099 steps of smaller fragments without spin. Its barriers differed from our DFT code's by a mean 0.004 eV (0.6% of their mean size), and by at most 0.03."], "outcome": "The top is a saddle that was converged on DFT's forces, with a negative curvature along its mode. DFT relaxations from its two sides gave the structures before and after it. Those could stop at 0.05 eV/Å, so either may be a shelf and no true minimum.", "top_above_the_reactants_eV": {"rev-vdW-DF2": 0.64, "r²SCAN+rVV10": 0.44, "optB88-vdW": 0.62, "RPBE": 0.76, "range": "0.32 eV, 52% of their mean size (0.20 eV without RPBE)"}, "top_above_the_free_molecule_eV": {"rev-vdW-DF2": 0.06, "r²SCAN+rVV10": -0.32, "optB88-vdW": 0.01, "RPBE": 0.88, "range": "1.20 eV, 378% of their mean size (0.38 eV without RPBE)", "signs": "differ"}, "reaction_energy_eV": {"rev-vdW-DF2": -0.98, "r²SCAN+rVV10": -1.35, "optB88-vdW": -0.91, "RPBE": -0.73, "range": "0.62 eV, 62% of their mean size (0.44 eV without RPBE)", "signs": "agree"}, "rates": {"about": "By transition-state theory, at kT/h over the highest in free energy of the top and the two sides, with no tunnelling, diffusion or count of equivalent paths. Where two fragments meet, a constant is per site, and is to be multiplied by both coverages. The adsorbate's atoms vibrate harmonically on a rigid slab, with imaginary modes and those under 50 cm⁻¹ raised to that, which understates the entropy of what is loosely bound.", "°C": [200, 300, 400], "forward": {"rev-vdW-DF2_zero_point_change_to_the_top_eV": -0.08, "rev-vdW-DF2_prefactor_over_the_top_at_300_°C_per_s": "2.1e+12", "log10_rate_constant_per_s": {"rev-vdW-DF2": [6.3, 7.4, 8.2], "r²SCAN+rVV10": [8.4, 9.1, 9.7], "optB88-vdW": [6.5, 7.6, 8.4], "RPBE": [5.0, 6.3, 7.3], "range": [3.4, 2.8, 2.4], "range_without_RPBE": [2.1, 1.7, 1.5]}}, "backward": {"rev-vdW-DF2_zero_point_change_to_the_top_eV": -0.02, "rev-vdW-DF2_prefactor_over_the_top_at_300_°C_per_s": "2.5e+13", "log10_rate_constant_per_s": {"rev-vdW-DF2": [-3.6, -0.6, 1.5], "r²SCAN+rVV10": [-5.5, -2.2, 0.2], "optB88-vdW": [-2.7, 0.2, 2.2], "RPBE": [-2.3, 0.5, 2.5], "range": [3.2, 2.7, 2.3], "range_without_RPBE": [2.8, 2.4, 2.0]}}, "from_the_gas": {"about": "Of an ideal gas that is trapped at every collision, and then either leaves or takes this step, on 15 sites a nm².", "collisions_per_site_and_s_at_10_Pa": [6800.0, 6200.0, 5700.0], "log10_chance_per_collision": {"rev-vdW-DF2": [-2.8, -2.6, -2.4], "r²SCAN+rVV10": [0.0, -0.1, -0.1], "optB88-vdW": [-2.3, -2.2, -2.1], "RPBE": [-11.6, -9.8, -8.6], "range": [11.6, 9.7, 8.5], "range_without_RPBE": [2.8, 2.5, 2.3]}}}, "in_rev-vdW-DF2": {"apart": {"CH3I*": "I to 2 Cu", "CH3*": "C to 3 Cu", "I*": "I to 3 Cu"}, "along_the_path": {"before": {"eV_against_the_top_on_the_structures_mesh": -0.62, "parting_C1–I5_Å": 2.19, "bonded": "I to 2 Cu"}, "top": {"eV_against_the_top_on_the_structures_mesh": 0.0, "parting_C1–I5_Å": 2.85, "bonded": "I to 3 Cu"}, "after": {"eV_against_the_top_on_the_structures_mesh": -1.62, "parting_C1–I5_Å": 4.01, "bonded": "C to 3 Cu; I to 3 Cu"}}, "at_the_top": {"bonds_to_the_slab_Å": {"I5–Cu(s)": [2.69, 2.72, 2.73]}, "own_bonds_Å": {"C1–H2": 1.09, "C1–H3": 1.09, "C1–H4": 1.09}, "bader_charge_e": -0.19, "bader_charges_e": {"C1": -0.15, "H2": 0.04, "H3": 0.03, "H4": 0.05, "I5": -0.17}, "work_function_eV": {"clean": 5.02, "with_it": 4.64}, "d_band_centre_of_the_bonded_atoms_when_clean_eV": -2.44, "moment_of_the_cell_μB": 0.5, "largest_move_of_a_slab_atom_Å": 0.07, "wavenumbers_cm-1": "292i 31 38 44 96 135 243 449 580 733 1327 1363 2968 3135 3176", "structure_Å": "C1 0.00 0.00 2.81; H2 -0.14 0.95 2.30; H3 0.32 -0.88 2.26; H4 -0.52 -0.16 3.76; I5 2.71 0.68 2.28; Cu(s) 2.71 -0.80 0.04; Cu(s) 1.43 1.47 0.01; Cu(s) 4.04 1.47 0.03"}}, "notes": ["In RPBE the reactant lies above the free molecule at this structure, so that method's rates here mean little.", "No barrier was sought between the gas and its adsorbed state."], "run_times": ["a search for a fragment's poses with the learned potential PET-MAD (69 atoms): 159 s on 16 vCPUs (AMD EPYC).", "a search for a step's saddles with the learned potential PET-MAD (69 atoms): 1,398 s on 16 vCPUs (Intel Xeon).", "rev-vdW-DF2 search for a saddle and its ends in our DFT code, with the learned potential PET-MAD choosing the steps, 2 runs (69 atoms): 646 to 701 s each on 16 vCPUs (AMD EPYC, Intel Xeon).", "rev-vdW-DF2 relaxation of a slab in our DFT code (64 atoms): 33 s on 16 vCPUs (AMD EPYC).", "rev-vdW-DF2 single point on a slab in our DFT code, with a search for lower electronic states, 3 runs (64 to 69 atoms): 61 to 575 s each on 16 vCPUs (AMD EPYC, Intel Xeon).", "r²SCAN+rVV10 single point on a slab in our DFT code, with a search for lower electronic states (64 atoms): 156 s on 16 vCPUs (AMD EPYC).", "optB88-vdW single point on a slab in our DFT code, with a search for lower electronic states (64 atoms): 51 s on 16 vCPUs (AMD EPYC).", "RPBE single point on a slab in our DFT code, with a search for lower electronic states (64 atoms): 42 s on 16 vCPUs (AMD EPYC).", "searches for saddles and their ends with a learned potential, and not DFT (69 atoms): 15 s on one shared H100.", "r²SCAN+rVV10 single point on a slab in our DFT code, with a search for lower electronic states (69 atoms): 330 s on 32 vCPUs (AMD EPYC).", "optB88-vdW single point on a slab in our DFT code, with a search for lower electronic states (69 atoms): 167 s on 32 vCPUs (AMD EPYC).", "RPBE single point on a slab in our DFT code, with a search for lower electronic states (69 atoms): 339 s on 32 vCPUs (Intel Xeon).", "rev-vdW-DF2 force constants of an adsorbate by finite differences in our DFT code (69 atoms): 532 s on 16 vCPUs (AMD EPYC)."]}